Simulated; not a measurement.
{"formula": "Sr2BiRuO6", "space_group": "P2_1/c", "property": "electric field gradients and quadrupole couplings", "method": {"name": "r²SCAN", "program": "dft", "known_error": "In our tests on 74 crystals, none a known magnet or with a U, 83 quadrupole couplings lay typically 10% from the measured ones, but small ones can be far off, and in four salts with nearly degenerate d orbitals Fe's Mössbauer splittings were mostly 1.6 to 3 times too large."}, "notes": ["The gradients are for atoms at rest. Vzz is the tensor's principal value of largest size. A coupling is the size of eQVzz/h, for the isotope's tabulated quadrupole moment Q (Stone, IAEA, INDC(NDS)-0833, 2021, and for Bi arXiv:2503.19488). A site's number counts its element's sites in the structure's order. The gradients are calculated with harder PAW data than usual, which can change the gradients at elements other than Bi by about a tenth.", "Spin–orbit coupling is left out, which can move the gradients at and beside Bi. In our tests it moved some heavy elements' by next to nothing, and Bi's in Bi₂Se₃ by over half.", "The gradients are those of the magnetic state, whose order, uneven filling of the orbitals or slight distortion can give a site a gradient or an asymmetry that the structure's symmetry forbids. Where it makes a site's atoms differ, the largest is given. An NQR line leaves out the hyperfine field of that order, which would split it.", "The remaining notes are on the crystal's structure and ground state.", "With spin–orbit coupling a gap in r²SCAN is usually too narrow, so it needn't be nearer the real one than the gap without.", "The magnetic orders were compared without spin–orbit coupling, which is strong on Ru, and can change which is lowest.", "r²SCAN can choose the wrong magnetic order, or give one to a crystal that really has none."], "caution": "The crystal's structure or ground state is in some doubt; see the notes after the results.", "values": {"sites": {"Sr": {"Vzz_1e21_V_per_m2": -4.87, "asymmetry": 0.08, "isotope": "87Sr", "quadrupole_coupling_size_MHz": 35.9, "highest_NQR_line_MHz": 5.99}, "Bi": {"Vzz_1e21_V_per_m2": -4.23, "asymmetry": 0.35, "Vzz_axis": "at 42° to its shortest bond (to O)", "isotope": "209Bi", "quadrupole_coupling_size_MHz": 43.2, "highest_NQR_line_MHz": 7.13}, "Ru": {"Vzz_1e21_V_per_m2": 0.73, "asymmetry": 0.67, "isotope": "101Ru", "quadrupole_coupling_size_MHz": 8.1, "highest_NQR_line_MHz": 2.26}, "O1": {"Vzz_1e21_V_per_m2": 7.99, "asymmetry": 0.13, "isotope": "17O", "quadrupole_coupling_size_MHz": 4.95, "highest_NQR_line_MHz": 1.48}, "O2": {"Vzz_1e21_V_per_m2": 7.96, "asymmetry": 0.05, "isotope": "17O", "quadrupole_coupling_size_MHz": 4.93, "highest_NQR_line_MHz": 1.48}, "O3": {"Vzz_1e21_V_per_m2": 8.02, "asymmetry": 0.05, "isotope": "17O", "quadrupole_coupling_size_MHz": 4.97, "highest_NQR_line_MHz": 1.49}}}, "structure": {"cell": {"a": 5.797, "b": 5.945, "c": 10.06, "beta": 124.72}, "sites": [["Sr", "4e", 0.2617, 0.0471, 0.7498], ["Bi", "2a", 0, 0, 0], ["Ru", "2d", 0.5, 0, 0.5], ["O", "4e", 0.1831, 0.0313, 0.272], ["O", "4e", 0.2699, 0.6868, 0.0436], ["O", "4e", 0.369, 0.2277, 0.051]], "relaxed_in": "r²SCAN", "starting_structure": "a calculated one from the Alexandria database"}, "ground_state": {"method": "r²SCAN", "program": "dft", "energy_above_hull_meV_per_atom": 23, "magnetic_order": "antiferromagnetic"}, "notes_on_the_results": {"notes": ["By Löwdin's projections, Bi's p orbital along the axis of Vzz holds 0.54 electrons, and the two across it 0.53 each on average. These counts move charge from anions to cations, so they compare only between sites with like neighbours, and to about 0.03 electron. In our tests an imbalance of under 0.2 electron followed the gradient poorly.", "The remaining notes are on the crystal's structure and ground state.", "Without a U, the gap in r²SCAN of a compound with moments on an open d shell can be several times too narrow."]}, "run_times": {"this_property": ["r²SCAN single point with electric field gradients (20 atoms, 150 k-points, spin-polarised, 800 eV cutoff): 1.9 min on 16 vCPUs (AMD EPYC).", "r²SCAN single point (20 atoms, 150 k-points, spin-polarised): 52 s on 16 vCPUs (AMD EPYC).", "Together these used 44 vCPU-minutes."]}}